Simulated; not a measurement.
{"formula": "SrCa3V4O12", "space_group": "Pm", "property": "infrared spectrum", "method": {"name": "r²SCAN+U (U = 1 eV on V), from the harmonic vibrations at Γ and the Born charges, with those charges from Berry phases, and with the electronic permittivity in HSE06", "program": "dft", "known_error": "In our tests of r²SCAN on 200 measured infrared and Raman lines of 41 crystals, half of the frequencies were within 1.6% and nine in ten within 7%, soft ones worst, but no intensity was compared with a measurement; none of those tests was on a magnet."}, "notes": ["In our tests HSE06's electronic permittivity was 5% below the measured one in MnO, and 7 to 25% below PBEsol+U's in four oxides.", "By symmetry, the optical modes are 32A′ + 25A″, seen in both Raman and infrared spectra.", "Only a few kinds of bond are examined in naming a mode's motion, so it may also stretch others.", "The lines are at their harmonic, transverse frequencies. Stability away from Γ wasn't calculated. Intensities are areas, averaged over directions and for a mole of the formula as it's written. A relative one has the largest as 100. Brackets give the direction of the field that is absorbed. Only the main shares of the kinetic energy are given.", "The remaining notes are on the crystal's structure and ground state.", "r²SCAN+U can choose the wrong magnetic order, or give one to a crystal that really has none.", "A U can give moments to a compound with one d electron that really has none, as it does the metal SrVO₃, and VO₂, whose ions really pair."], "caution": "Some of these results are doubtful; see the notes after them.", "values": {"infrared_active_lines": 57, "strongest_line_cm-1": 223, "its_intensity_km_per_mol": 5648, "total_intensity_km_per_mol": 37816, "highest_polar_longitudinal_frequency_cm-1": 834, "lines": [{"frequency_cm-1": 100, "symmetry": "A′ (⊥ b)", "relative_intensity": 3, "raman_active": true, "kinetic_energy": "O 61%, Ca 33%"}, {"frequency_cm-1": 125, "symmetry": "A″ (∥ b)", "relative_intensity": 0, "raman_active": true, "kinetic_energy": "Ca 46%, Sr 26%, O 24%"}, {"frequency_cm-1": 126, "symmetry": "A′ (⊥ b)", "relative_intensity": 36, "raman_active": true, "kinetic_energy": "Ca 47%, Sr 20%, O 19%"}, {"frequency_cm-1": 129, "symmetry": "A′ (⊥ b)", "relative_intensity": 3, "raman_active": true, "kinetic_energy": "Sr 50%, O 26%, Ca 18%"}, {"frequency_cm-1": 136, "symmetry": "A′ (⊥ b)", "relative_intensity": 12, "raman_active": true, "kinetic_energy": "O 52%, Ca 28%"}, {"frequency_cm-1": 146, "symmetry": "A″ (∥ b)", "relative_intensity": 0, "raman_active": true, "kinetic_energy": "V 56%, O 39%"}, {"frequency_cm-1": 148, "symmetry": "A′ (⊥ b)", "relative_intensity": 9, "raman_active": true, "kinetic_energy": "Ca 54%, O 32%"}, {"frequency_cm-1": 157, "symmetry": "A″ (∥ b)", "relative_intensity": 2, "raman_active": true, "kinetic_energy": "O 60%, V 26%"}, {"frequency_cm-1": 169, "symmetry": "A′ (⊥ b)", "relative_intensity": 2, "raman_active": true, "kinetic_energy": "Ca 49%, O 47%"}, {"frequency_cm-1": 172, "symmetry": "A″ (∥ b)", "relative_intensity": 5, "raman_active": true, "kinetic_energy": "V 62%, O 32%"}, {"frequency_cm-1": 185, "symmetry": "A″ (∥ b)", "relative_intensity": 2, "raman_active": true, "kinetic_energy": "V 36%, O 36%, Ca 18%"}, {"frequency_cm-1": 186, "symmetry": "A′ (⊥ b)", "relative_intensity": 43, "raman_active": true, "kinetic_energy": "Sr 41%, O 30%, Ca 25%"}, {"frequency_cm-1": 188, "symmetry": "A″ (∥ b)", "relative_intensity": 1, "raman_active": true, "kinetic_energy": "V 87%"}, {"frequency_cm-1": 192, "symmetry": "A″ (∥ b)", "relative_intensity": 0, "raman_active": true, "kinetic_energy": "Ca 74%, Sr 15%"}, {"frequency_cm-1": 195, "symmetry": "A′ (⊥ b)", "relative_intensity": 45, "raman_active": true, "kinetic_energy": "Ca 64%, O 17%"}, {"frequency_cm-1": 205, "symmetry": "A′ (⊥ b)", "relative_intensity": 8, "raman_active": true, "kinetic_energy": "Ca 68%, V 17%"}, {"frequency_cm-1": 210, "symmetry": "A′ (⊥ b)", "relative_intensity": 20, "raman_active": true, "kinetic_energy": "V 41%, Ca 37%, O 16%"}, {"frequency_cm-1": 214, "symmetry": "A″ (∥ b)", "relative_intensity": 0, "raman_active": true, "kinetic_energy": "O 51%, Ca 18%, Sr 18%"}, {"frequency_cm-1": 221, "symmetry": "A′ (⊥ b)", "relative_intensity": 6, "raman_active": true, "kinetic_energy": "Ca 78%, O 16%"}, {"frequency_cm-1": 223, "symmetry": "A′ (⊥ b)", "relative_intensity": 100, "raman_active": true, "kinetic_energy": "V 46%, O 45%", "motion": "stretches V–O"}, {"frequency_cm-1": 225, "symmetry": "A″ (∥ b)", "relative_intensity": 25, "raman_active": true, "kinetic_energy": "Ca 64%, O 32%"}, {"frequency_cm-1": 238, "symmetry": "A″ (∥ b)", "relative_intensity": 18, "raman_active": true, "kinetic_energy": "O 64%, Ca 18%"}, {"frequency_cm-1": 244, "symmetry": "A′ (⊥ b)", "relative_intensity": 6, "raman_active": true, "kinetic_energy": "O 82%"}, {"frequency_cm-1": 270, "symmetry": "A′ (⊥ b)", "relative_intensity": 16, "raman_active": true, "kinetic_energy": "O 54%, V 45%"}, {"frequency_cm-1": 274, "symmetry": "A″ (∥ b)", "relative_intensity": 98, "raman_active": true, "kinetic_energy": "V 55%, O 38%", "motion": "stretches V–O"}, {"frequency_cm-1": 294, "symmetry": "A′ (⊥ b)", "relative_intensity": 3, "raman_active": true, "kinetic_energy": "O 73%, V 20%"}, {"frequency_cm-1": 301, "symmetry": "A″ (∥ b)", "relative_intensity": 7, "raman_active": true, "kinetic_energy": "O 84%"}, {"frequency_cm-1": 311, "symmetry": "A′ (⊥ b)", "relative_intensity": 0, "raman_active": true, "kinetic_energy": "O 86%"}, {"frequency_cm-1": 318, "symmetry": "A′ (⊥ b)", "relative_intensity": 5, "raman_active": true, "kinetic_energy": "O 93%"}, {"frequency_cm-1": 323, "symmetry": "A″ (∥ b)", "relative_intensity": 2, "raman_active": true, "kinetic_energy": "O 98%"}, {"frequency_cm-1": 333, "symmetry": "A′ (⊥ b)", "relative_intensity": 8, "raman_active": true, "kinetic_energy": "O 90%"}, {"frequency_cm-1": 338, "symmetry": "A′ (⊥ b)", "relative_intensity": 16, "raman_active": true, "kinetic_energy": "O 91%"}, {"frequency_cm-1": 345, "symmetry": "A″ (∥ b)", "relative_intensity": 0, "raman_active": true, "kinetic_energy": "O 98%"}, {"frequency_cm-1": 353, "symmetry": "A′ (⊥ b)", "relative_intensity": 12, "raman_active": true, "kinetic_energy": "O 83%"}, {"frequency_cm-1": 364, "symmetry": "A′ (⊥ b)", "relative_intensity": 6, "raman_active": true, "kinetic_energy": "O 89%"}, {"frequency_cm-1": 392, "symmetry": "A′ (⊥ b)", "relative_intensity": 1, "raman_active": true, "kinetic_energy": "V 92%"}, {"frequency_cm-1": 405, "symmetry": "A″ (∥ b)", "relative_intensity": 1, "raman_active": true, "kinetic_energy": "V 88%"}, {"frequency_cm-1": 417, "symmetry": "A″ (∥ b)", "relative_intensity": 2, "raman_active": true, "kinetic_energy": "V 81%, O 18%", "motion": "stretches V–O"}, {"frequency_cm-1": 435, "symmetry": "A′ (⊥ b)", "relative_intensity": 0, "raman_active": true, "kinetic_energy": "O 99%"}, {"frequency_cm-1": 450, "symmetry": "A′ (⊥ b)", "relative_intensity": 0, "raman_active": true, "kinetic_energy": "O 94%"}, {"frequency_cm-1": 462, "symmetry": "A″ (∥ b)", "relative_intensity": 0, "raman_active": true, "kinetic_energy": "O 99%"}, {"frequency_cm-1": 465, "symmetry": "A′ (⊥ b)", "relative_intensity": 0, "raman_active": true, "kinetic_energy": "O 52%, V 44%"}, {"frequency_cm-1": 475, "symmetry": "A″ (∥ b)", "relative_intensity": 0, "raman_active": true, "kinetic_energy": "O 99%", "motion": "stretches V–O"}, {"frequency_cm-1": 477, "symmetry": "A′ (⊥ b)", "relative_intensity": 1, "raman_active": true, "kinetic_energy": "V 53%, O 40%"}, {"frequency_cm-1": 486, "symmetry": "A′ (⊥ b)", "relative_intensity": 0, "raman_active": true, "kinetic_energy": "O 97%"}, {"frequency_cm-1": 524, "symmetry": "A″ (∥ b)", "relative_intensity": 3, "raman_active": true, "kinetic_energy": "O 96%", "motion": "stretches V–O"}, {"frequency_cm-1": 526, "symmetry": "A″ (∥ b)", "relative_intensity": 4, "raman_active": true, "kinetic_energy": "O 96%", "motion": "stretches V–O"}, {"frequency_cm-1": 541, "symmetry": "A′ (⊥ b)", "relative_intensity": 2, "raman_active": true, "kinetic_energy": "O 62%, V 38%"}, {"frequency_cm-1": 544, "symmetry": "A′ (⊥ b)", "relative_intensity": 7, "raman_active": true, "kinetic_energy": "O 99%", "motion": "stretches V–O"}, {"frequency_cm-1": 546, "symmetry": "A″ (∥ b)", "relative_intensity": 4, "raman_active": true, "kinetic_energy": "O 94%", "motion": "stretches V–O"}, {"frequency_cm-1": 549, "symmetry": "A″ (∥ b)", "relative_intensity": 16, "raman_active": true, "kinetic_energy": "O 93%", "motion": "stretches V–O"}, {"frequency_cm-1": 566, "symmetry": "A′ (⊥ b)", "relative_intensity": 46, "raman_active": true, "kinetic_energy": "O 87%", "motion": "stretches V–O"}, {"frequency_cm-1": 566, "symmetry": "A″ (∥ b)", "relative_intensity": 2, "raman_active": true, "kinetic_energy": "O 97%", "motion": "stretches V–O"}, {"frequency_cm-1": 577, "symmetry": "A′ (⊥ b)", "relative_intensity": 57, "raman_active": true, "kinetic_energy": "O 85%", "motion": "stretches V–O"}, {"frequency_cm-1": 714, "symmetry": "A″ (∥ b)", "relative_intensity": 2, "raman_active": true, "kinetic_energy": "O 98%", "motion": "stretches V–O"}, {"frequency_cm-1": 761, "symmetry": "A′ (⊥ b)", "relative_intensity": 0, "raman_active": true, "kinetic_energy": "O 100%", "motion": "stretches V–O"}, {"frequency_cm-1": 782, "symmetry": "A″ (∥ b)", "relative_intensity": 0, "raman_active": true, "kinetic_energy": "O 100%", "motion": "stretches V–O"}]}, "structure": {"cell": {"a": 5.313, "b": 7.741, "c": 5.336, "beta": 90.1}, "sites": [["Sr", "1a", 0.0023, 0, -0.0004], ["Ca", "1a", 0.491, 0, 0.5027], ["Ca", "1b", 0.0506, 0.5, 0.0054], ["Ca", "1b", 0.5456, 0.5, 0.5043], ["V", "2c", 0.0192, 0.2525, 0.5052], ["V", "2c", 0.5206, 0.2531, 0.0031], ["O", "1a", 0.042, 0, 0.463], ["O", "1a", 0.5144, 0, 0.0616], ["O", "1b", 0.518, 0.5, 0.9422], ["O", "1b", 0.9982, 0.5, 0.562], ["O", "2c", 0.2447, 0.2346, 0.7909], ["O", "2c", 0.294, 0.2843, 0.2927], ["O", "2c", 0.738, 0.2193, 0.7022], ["O", "2c", 0.7968, 0.2789, 0.2058]], "relaxed_in": "r²SCAN+U (U = 1 eV on V)", "starting_structure": "a calculated one from the Materials Project"}, "ground_state": {"method": "r²SCAN+U", "program": "dft", "energy_above_hull_meV_per_atom": 20, "magnetic_order": "antiferromagnetic"}, "notes_on_the_results": {"notes": ["The second strongest line, at 274 cm⁻¹, is 98% as strong as the strongest, so a small error could make them change places.", "The Born charges, as means over directions and each element's atoms, are 2.54 for Sr, 2.52 for Ca, 6.48 for V and −3.00 for O. A line's dipole needn't follow from the mean Born charges, since their principal values run from 5.11 to 8.35 for V and from −5.82 to −1.52 for O."]}, "run_times": {"this_property": ["r²SCAN+U finite-difference Γ-point phonons with their ground state (20 atoms, 200 k-points, spin-polarised): 2.2 h on 16 vCPUs (Intel Xeon).", "r²SCAN+U single point with Berry-phase polarisation, 69 runs (20 atoms, 245 k-points, spin-polarised): 56 s to 4.8 min each on 16 vCPUs (Intel Xeon), summing to 2.0 h.", "HSE06 single point (20 atoms, 36 k-points, spin-polarised): 20 min on 16 vCPUs (Intel Xeon).", "HSE06 DFPT permittivity and Born charges with their ground state (20 atoms, 36 k-points, further k-points of its own for the field's response, spin-polarised): 11 min on 32 vCPUs (Intel Xeon).", "Together these used 79 vCPU-hours."]}}